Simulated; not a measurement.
{"formula": "Y2Cu7Al", "space_group": "P-4m2", "property": "plasma frequency and Fermi velocity", "method": {"name": "r²SCAN", "program": "The DFT code and BoltzTraP2 26.3.1", "known_error": "In our tests on 28 metals, its plasma frequencies missed the measured ones by 13% in the median and were mostly too high, most of all in the magnets Fe and FeSn, at 1.7 and 2.6 times the measured."}, "notes": ["BoltzTraP2 interpolated the bands from 819 irreducible k-points. The sums over the Fermi surface are at 300 K, without spin–orbit coupling. The plasma frequency is Drude's, unscreened. All electrons are taken to have one mean free path λ, which isn't calculated. Correlations that make electrons heavier are left out."], "structure": {"cell": {"a": 3.826, "c": 10.879}, "sites": [["Y", "2g", 0, 0.5, 0.2434], ["Cu", "1a", 0, 0, 0], ["Cu", "1b", 0.5, 0.5, 0], ["Cu", "1c", 0.5, 0.5, 0.5], ["Cu", "2g", 0, 0.5, 0.6447], ["Cu", "2g", 0, 0.5, 0.8655], ["Al", "1d", 0, 0, 0.5]], "relaxed_in": "r²SCAN", "starting_structure": "a calculated one from the Alexandria database"}, "values": {"plasma_frequency_eV": 5.32, "rms_fermi_velocity_1e5_m_per_s": 5.92, "resistivity_times_mean_free_path_1e-16_ohm_m2": 10.9, "lowest_plasma_frequency_eV": 4.07, "highest_plasma_frequency_eV": 5.85, "resistivity_times_mean_free_path_along_best_axis_1e-16_ohm_m2": 8.96, "resistivity_times_mean_free_path_along_worst_axis_1e-16_ohm_m2": 19.7}, "ground_state": {"method": "r²SCAN", "program": "dft", "energy_above_hull_meV_per_atom": 82, "magnetic_order": "none"}, "notes_on_the_results": {"notes": ["The plasma frequency is 5.85 eV in the ab plane and 4.07 along c, with a root mean square of 5.32. On their own k-mesh, these sums have 0.49 states per eV and atom at the Fermi level.", "The resistivity times λ is 8.96 × 10⁻¹⁶ Ω m² in the ab plane and 19.7 along c, with a harmonic mean of 10.9."]}, "run_times": {"this_property": ["r²SCAN single point with band energies (10 atoms, 300 k-points, bands at 56 k-points): 39 s on 4 vCPUs (Intel Xeon).", "r²SCAN single point with band energies, 6 runs (10 atoms, 300 k-points): from 14 s (bands at 140 k-points) to 52 s (bands at 320 k-points) on 16 vCPUs (Intel Xeon), summing to 3.2 min.", "BoltzTraP2, band interpolation and Boltzmann transport, 4 runs (10 atoms, 10 bands): from 7 s (56 irreducible k-points) to 15 s (819 irreducible k-points) on 4 vCPUs (AMD EPYC), summing to 36 s.", "Together these used 57 vCPU-minutes."]}}